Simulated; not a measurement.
{"formula": "Ti3V2Mo3", "space_group": "Immm", "property": "electric field gradients and quadrupole couplings", "method": {"name": "r²SCAN", "program": "dft", "known_error": "In our tests on 74 crystals, 83 quadrupole couplings of various elements lay typically 10% from the measured ones, and within 25% four times in five, though small ones can be far off."}, "notes": ["The gradients are for atoms at rest. Vzz is the tensor's principal value of largest size. A coupling is the size of eQVzz/h, for the isotope's tabulated quadrupole moment Q (Stone, IAEA, INDC(NDS)-0833, 2021). A site's number counts its element's sites in the structure's order."], "caution": "Some of these results are doubtful; see the notes after them.", "values": {"sites": {"Ti1": {"Vzz_1e21_V_per_m2": -1.23, "asymmetry": 0.35, "isotope": "49Ti", "quadrupole_coupling_size_MHz": 7.32, "highest_NQR_line_MHz": 1.55}, "Ti2": {"Vzz_1e21_V_per_m2": -1.23, "asymmetry": 0.8, "isotope": "49Ti", "quadrupole_coupling_size_MHz": 7.35, "highest_NQR_line_MHz": 1.47}, "V": {"Vzz_1e21_V_per_m2": 1.63, "asymmetry": 0.53, "Vzz_axis": "along c", "isotope": "51V", "quadrupole_coupling_size_MHz": 2.05, "highest_NQR_line_MHz": 0.427}, "Mo1": {"Vzz_1e21_V_per_m2": 3.24, "asymmetry": 0.48, "isotope": "95Mo", "quadrupole_coupling_size_MHz": 1.72, "highest_NQR_line_MHz": 0.496}, "Mo2": {"Vzz_1e21_V_per_m2": 5.21, "asymmetry": 0.6, "isotope": "95Mo", "quadrupole_coupling_size_MHz": 2.77, "highest_NQR_line_MHz": 0.784}}}, "structure": {"cell": {"a": 3.158, "b": 4.582, "c": 16.914}, "sites": [["Ti", "2a", 0, 0, 0], ["Ti", "4j", 0.5, 0, 0.3755], ["V", "4i", 0, 0, 0.2438], ["Mo", "2c", 0.5, 0.5, 0], ["Mo", "4j", 0.5, 0, 0.1346]], "relaxed_in": "r²SCAN", "starting_structure": "a calculated one from the Alexandria database"}, "ground_state": {"method": "r²SCAN", "program": "dft", "energy_above_hull_meV_per_atom": 60, "magnetic_order": "none"}, "notes_on_the_results": {"notes": ["By Löwdin's projections, V's d orbitals hold 3.95 electrons, and dxy + dx²−y² − (dxz + dyz)/2 − dz² is −0.12, with z along the axis of Vzz. These counts move charge from anions to cations, so they compare only between sites with like neighbours, and to about 0.03 electron. A positive imbalance makes Vzz more positive, but uneven p orbitals, which aren't counted, often outweigh it.", "At Ti1, Ti2, Mo1 and Mo2, a coarser mesh of k-points may change the gradient by up to a quarter, or by 0.04 × 10²¹ V/m² where it is small.", "Where the asymmetry is near 1, Vzz's sign and axis say little."]}, "run_times": {"this_property": ["r²SCAN single point with electric field gradients, 2 runs (8 atoms): 16 s (1,620 k-points) and 24 s (3,240 k-points) on 16 vCPUs (AMD EPYC).", "r²SCAN single point (8 atoms, 768 k-points): 29 s on 4 vCPUs (AMD EPYC).", "Together these used 13 vCPU-minutes."]}}